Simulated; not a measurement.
{"material": "amorphous W₇₀Si₃₀", "family": "amorphous metals", "design": {"base": "W", "second": "Si", "second_percent": 30, "third": null, "third_percent": 0, "fourth": null, "fourth_percent": 0}, "nominal_atomic_percent": {"Si": 30.0, "W": 70.0}, "method": "One cell of this glass, which learned potentials quenched from the melt and DFT then relaxed. One cell's values scatter about the glass's. So fast a quench leaves more disorder than a real glass has, and the composition may really crystallise or unmix. VASP then calculated the cells in r²SCAN at one k-point, without spin. A cell counts as relaxed if no force is over 0.15 eV/Å. A learned potential proposes how the ions follow a strain, and directions in which it slides are pinned. That can leave one cell's modulus a fifth too high. The moduli are Voigt's averages, an upper bound. Neighbours are counted within the mean of their solid-angle shells, and their means are over the atoms. The mean bond length averages each kind of bond's median. The formation energy is from the elements' crystals and molecules, whose runs had their own cutoff and k-meshes, with no correction.", "check_against_measurements": {"summary": "Against measurements on amorphous metals, this method's mean error, and its root-mean-square error in a change, were: density 3% high and 9% (31 cases); Young's modulus 9% low and 17% (58 cases, and 2 with no value). Over amorphous materials of all sorts, they were 1% high and 2% for 50 bond lengths, and 1% high and 13% for 53 coordination numbers. No formation energy or thermal conductivity was compared. Magnetisations were compared almost only for alloys rich in Fe, Co and Ni. The spins start parallel, so a dilute alloy can keep a moment here and really be no ferromagnet, as Co₄₅Y₅₅ did, with 0.12 T.", "properties": {"density": {"bar": "missed, with an error in a change of 9%, against a bar of 5.5% and 80% for predicting no change", "least_change_taken_as_resolved": "10%"}, "Young's modulus": {"bar": "missed, with an error in a change of 17% (20% among films), against a bar of 11% and 81% for predicting no change", "least_change_taken_as_resolved": "22%"}}}, "caution": "Some of these results are doubtful; see the notes after them.", "atoms_in_the_cell": {"Si": 30, "W": 70}, "density_g_per_cm3": 15.015, "mean_coordination": 12.26, "mean_bond_length_angstrom": 2.782, "formation_energy_ev_per_atom": 0.146, "failures": ["It gave no elastic constants. The learned potential, which proposes the ions' moves, kept sliding into other minima."], "structure_from_the_learned_potential": {"cubic_cell_side_angstrom": 11.485, "positions_angstrom": {"Si": [[10.291, 10.437, 1.123], [9.198, 9.49, 3.124], [8.74, 1.919, 3.54], [5.421, 1.593, 10.771], [2.257, 9.193, 4.998], [1.089, 10.797, 8.272], [9.182, 7.9, 4.999], [6.017, 6.335, 6.707], [0.98, 8.137, 10.57], [7.268, 11.378, 0.611], [6.297, 4.671, 0.905], [2.122, 5.173, 0.09], [6.099, 7.833, 11.149], [10.675, 5.234, 1.68], [3.308, 4.391, 4.904], [9.218, 5.13, 9.241], [3.619, 6.52, 6.823], [2.745, 3.466, 9.499], [0.617, 0.666, 1.499], [6.639, 10.602, 5.613], [10.554, 1.757, 10.125], [1.234, 1.234, 4.98], [5.1, 1.027, 6.146], [9.98, 9.072, 7.612], [10.78, 4.463, 6.987], [3.506, 10.377, 1.052], [7.098, 9.161, 9.229], [3.637, 0.862, 8.715], [2.577, 1.923, 2.005], [6.065, 1.691, 3.912]], "W": [[6.994, 6.473, 9.075], [5.036, 10.361, 7.775], [9.253, 2.689, 8.219], [4.616, 8.615, 5.832], [0.846, 3.67, 5.104], [8.063, 8.96, 0.893], [7.508, 11.317, 3.122], [1.238, 6.917, 1.806], [4.681, 10.783, 4.121], [11.211, 5.925, 10.865], [11.34, 6.732, 8.316], [4.616, 5.676, 10.708], [1.792, 4.891, 7.267], [0.328, 11.235, 10.612], [6.184, 6.825, 2.096], [8.985, 7.039, 2.645], [5.692, 3.642, 5.592], [3.576, 7.982, 0.193], [2.793, 9.798, 9.863], [8.202, 6.142, 0.059], [0.291, 10.527, 5.915], [6.79, 8.663, 3.978], [4.03, 3.402, 0.45], [10.422, 1.619, 5.675], [10.768, 5.737, 4.186], [5.372, 10.439, 10.595], [2.868, 0.846, 11.1], [4.679, 4.746, 8.238], [5.1, 3.78, 2.937], [7.029, 2.339, 1.327], [0.945, 2.745, 0.13], [7.508, 11.297, 7.958], [10.918, 2.932, 2.874], [0.851, 1.864, 7.668], [1.25, 9.635, 1.129], [10.095, 0.16, 8.079], [9.604, 1.335, 1.072], [6.003, 2.124, 8.192], [10.668, 0.039, 3.451], [9.449, 3.697, 11.407], [4.786, 7.938, 8.826], [3.321, 2.719, 6.953], [6.858, 3.812, 10.118], [3.708, 5.841, 2.039], [0.159, 8.69, 3.504], [5.687, 9.586, 1.687], [3.503, 1.926, 4.289], [2.417, 6.439, 9.338], [1.764, 4.217, 2.598], [9.111, 10.447, 5.58], [7.712, 1.522, 5.95], [3.555, 8.477, 2.983], [7.457, 4.324, 7.372], [9.152, 10.435, 10.281], [7.519, 5.855, 4.667], [2.879, 11.29, 6.394], [2.127, 6.599, 4.638], [10.478, 7.98, 0.739], [8.385, 4.372, 2.507], [2.203, 8.532, 7.489], [4.905, 6.317, 4.424], [0.189, 3.947, 9.322], [7.958, 1.338, 10.18], [7.355, 8.487, 6.842], [9.07, 6.393, 6.939], [2.07, 11.063, 3.3], [0.096, 7.742, 5.957], [9.135, 3.837, 5.218], [4.846, 0.815, 1.804], [9.229, 7.792, 9.658]]}}, "structure_relaxed_by_dft": {"cubic_cell_side_angstrom": 11.489, "positions_angstrom": {"Si": [[10.385, 10.402, 1.119], [9.205, 9.537, 3.159], [8.706, 1.981, 3.458], [5.387, 1.585, 10.733], [2.214, 9.119, 5.067], [1.108, 10.799, 8.303], [9.164, 7.863, 5.012], [6.041, 6.347, 6.739], [1.043, 8.089, 10.556], [7.276, 11.376, 0.569], [6.281, 4.648, 0.942], [2.17, 5.212, 0.075], [6.127, 7.886, 11.196], [10.653, 5.24, 1.693], [3.291, 4.383, 4.811], [9.148, 5.09, 9.313], [3.629, 6.55, 6.818], [2.609, 3.415, 9.397], [0.696, 0.684, 1.536], [6.666, 10.622, 5.626], [10.557, 1.796, 10.104], [1.283, 1.187, 5.082], [5.099, 1.075, 6.084], [9.956, 9.09, 7.71], [10.805, 4.548, 6.885], [3.554, 10.388, 1.113], [7.122, 9.134, 9.253], [3.6, 0.88, 8.735], [2.648, 1.981, 1.973], [6.117, 1.771, 3.865]], "W": [[6.976, 6.475, 9.119], [5.079, 10.403, 7.8], [9.271, 2.682, 8.168], [4.629, 8.634, 5.86], [0.86, 3.643, 5.076], [8.097, 8.989, 0.903], [7.502, 11.333, 3.112], [1.249, 6.939, 1.806], [4.653, 10.774, 4.144], [11.228, 5.896, 10.869], [11.309, 6.719, 8.335], [4.71, 5.732, 10.723], [1.779, 4.987, 7.187], [0.366, 11.342, 10.624], [6.205, 6.856, 2.13], [9.033, 7.099, 2.625], [5.638, 3.65, 5.538], [3.615, 7.968, 0.225], [2.792, 9.824, 9.887], [8.199, 6.126, 0.097], [0.294, 10.52, 5.991], [6.791, 8.64, 4.035], [3.998, 3.432, 0.342], [10.418, 1.682, 5.639], [10.798, 5.751, 4.172], [5.363, 10.382, 10.579], [2.891, 0.806, 11.142], [4.678, 4.734, 8.247], [4.992, 3.71, 2.861], [7.106, 2.312, 1.25], [0.935, 2.809, 0.101], [7.572, 11.264, 7.992], [10.909, 2.94, 2.851], [0.903, 1.852, 7.694], [1.299, 9.613, 1.061], [10.158, 0.163, 8.072], [9.705, 1.237, 1.012], [5.947, 2.052, 8.219], [10.68, 0.127, 3.52], [9.458, 3.684, 0.0], [4.794, 7.939, 8.825], [3.288, 2.719, 6.908], [6.815, 3.765, 10.131], [3.724, 5.853, 2.051], [0.137, 8.761, 3.497], [5.728, 9.6, 1.745], [3.469, 1.887, 4.266], [2.428, 6.413, 9.324], [1.722, 4.247, 2.574], [9.189, 10.415, 5.602], [7.669, 1.529, 5.948], [3.551, 8.496, 3.041], [7.369, 4.267, 7.376], [9.153, 10.438, 10.27], [7.5, 5.875, 4.687], [2.949, 11.22, 6.419], [2.011, 6.513, 4.556], [10.525, 7.969, 0.711], [8.296, 4.447, 2.551], [2.161, 8.503, 7.594], [4.914, 6.286, 4.434], [0.119, 3.954, 9.252], [8.008, 1.366, 10.162], [7.338, 8.501, 6.864], [8.974, 6.336, 6.974], [2.012, 11.021, 3.349], [0.041, 7.747, 5.978], [9.07, 3.841, 5.198], [4.91, 0.84, 1.785], [9.217, 7.753, 9.683]]}}, "notes_on_the_results": {"known_limit": "This method's moduli of metallic glasses are probably too high for r²SCAN, because DFT's stresses are taken along the ions' moves that a learned potential proposes. "}, "run_times": ["melt and quench on the learned potential PET-MAD-S 1.6 (with VASP's single points, to correct its pressure), 6 runs (100 atoms): 5,754 to 5,936 s each on 4 vCPUs (Intel Xeon).", "r²SCAN relaxation in VASP, 6 runs (100 atoms): 705 to 4,292 s each on 16 vCPUs (AMD EPYC, Intel Xeon).", "r²SCAN elastic constants in VASP, 5 runs (100 atoms): 1,308 to 1,708 s each on 16 vCPUs (AMD EPYC, Intel Xeon).", "r²SCAN elastic constants in VASP, with no result: 1,213 s on 16 vCPUs (AMD EPYC)."]}